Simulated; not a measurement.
{"formula": "SiS2", "space_group": "Ibam", "property": "point defect", "of": {"defect": "Cr on Si's site"}, "method": {"name": "HSE06 supercell at one k-point, with the atoms held where r²SCAN+rVV10 left them after a search in PBEsol, and corrected for its size", "program": "VASP 6.6.1, with our DFT code for the band gap and the permittivities, and pydefect 0.10.1 for the correction", "known_error": "Twelve levels of V to Ni in five semiconductors, none an oxide or halide, lay 0.2 eV too near the valence band on average and up to 0.75."}, "notes": ["Charges from +2 to −2 were calculated, in a supercell of 48 atoms whose images lie 11.0 Å apart. There, at one mean-value k-point, away from Γ, VASP relaxed 23 defect structures with PBEsol, and then, with r²SCAN+rVV10, the best at each charge that the defect held. A relaxation stops, often at its first step in the second functional, once it is predicted to gain under 4 meV more in the first or 8 meV in the second, and that gain is counted. One that runs out of steps may have up to 50 meV left. The size correction (after Kumagai and Oba) uses a static permittivity of 3.7 to 7.7 by axis.", "Where Cr has a partly filled d or f shell, its levels are less sure, since its structures and spins are r²SCAN's, and a hybrid too can misplace such a shell.", "Only the nearest neighbours are listed, so longer bonds may be left out.", "The remaining notes are on the crystal's structure and ground state.", "The crystal lies 7 meV per atom above another structure of this formula, one from the Materials Project in space group P2_1/c, whose strongest bonds, judged by their lengths, form layers.", "A real form can lie above another if it is made at high pressure or temperature. DFT can also misrank two forms, as r²SCAN puts rutile above anatase, and hcp Co above bcc.", "The gap in r²SCAN+rVV10 is typically 20 to 30% too narrow, by our tests."], "caution": "Some of these results are doubtful; see the notes after them.", "structure": {"cell": {"a": 5.537, "b": 9.543, "c": 5.524}, "sites": [["Si", "4a", 0, 0, 0.25], ["S", "8j", 0.211, 0.1184, 0]], "relaxed_in": "r²SCAN+rVV10", "starting_structure": "a measured one from the Crystallography Open Database"}, "values": {"host_band_gap_eV": 3.84, "stable_charges": [0, -1], "transition_levels": [{"charges": "0/-1", "above_valence_band_eV": 1.6, "below_conduction_band_eV": 2.24}]}, "ground_state": {"method": "r²SCAN+rVV10", "program": "our DFT code", "energy_above_hull_meV_per_atom": 7, "magnetic_order": "none"}, "notes_on_the_results": {"notes": ["VASP then ran HSE06 on four of the defect's structures and on the perfect cell, with the atoms held. Those are the states that were stable in r²SCAN or might become so, and the hybrid hasn't tested any other charge. The valence-band top is the perfect cell's highest level, moved by r²SCAN's step from its k-point to the true top, and the gap of 3.8 eV is HSE06's by our DFT code.", "As the Fermi level rises through the gap, the defect's charge goes from 0 to −1. (0/−1) lies 1.60 eV above the valence-band top and 2.24 eV below the conduction-band bottom. No positive state was found to be stable in the gap (though the crossing (+1/0) lies only 0.14 eV inside the valence band).", "Counting from the valence-band top, the study from r²SCAN+rVV10's energies, in the same gap, has (+1/0) at 0.41 eV; (0/−1) at 1.86 eV.", "At a charge of 0, with two unpaired electrons and 88% of the atoms' spin on one Cr, it has 4 S at 2.21 Å, where Si had 4 S at 2.13 Å. At a charge of −1, with three unpaired electrons and 92% of the atoms' spin on one Cr, it has 4 S at 2.28 Å, where Si had 4 S at 2.13 Å.", "HSE06 often makes so wide a gap too narrow, by a few tenths of an eV or, in the widest, by over 2 eV, so levels may lie further from one edge or both than is given, and one just inside the true gap may be missed."]}, "run_times": {"this_property": ["Our DFT code, r²SCAN single point, 2 runs (6 atoms): 6 s (72 k-points) and 8 s (245 k-points) on 4 vCPUs (AMD EPYC).", "Our DFT code, r²SCAN single point with band energies, 3 runs (6 atoms): from 6 s (72 k-points, bands at 18 k-points) to 11 s (72 k-points, bands at 97 k-points) on 4 vCPUs (AMD EPYC), summing to 24 s.", "Our DFT code, HSE06 single point with band energies (6 atoms, 32 k-points, bands at 2 k-points): 6 s on 16 vCPUs (AMD EPYC).", "Our DFT code, r²SCAN DFPT Γ-point phonons, permittivity and Born charges with their ground state (6 atoms, 72 k-points, further k-points of its own for the field's response): 10 s on 16 vCPUs (AMD EPYC).", "pydefect, finite-size charge corrections, 25 runs: 1 to 3 s each on 4 vCPUs, summing to 52 s.", "Its runs, timed or not, include those on the perfect crystal, and the semilocal search for the defect's structures."]}}